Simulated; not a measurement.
{"formula": "Ti6FeCo", "space_group": "I4/mmm", "property": "optical response and colour of a metal", "method": {"name": "r²SCAN", "program": "dft", "known_error": "In our tests on 21 metals, its reflectance near 633 nm missed the measured one by 4 percentage points in the median, but by 19 to 28 in copper, TiN and AuAl₂, and in an earlier test by 38 in VN."}, "notes": ["The spectrum is that of independent particles, without local fields or spin–orbit coupling. The free electrons' damping isn't calculated, but taken as 0.1 eV. The transitions between bands are smeared by 0.1 eV, and their lifetimes, which would smooth peaks and dips, are left out.", "A reflectance is a flat surface's at normal incidence, and the colour is that of its mirror reflection in daylight. They and ε are means over polarisations. The film is free-standing and has that mean ε, and the sunlight is AM1.5G. The sphere is far smaller than the wavelength, and a value for a range is a mean over photon energy. The dip is the lowest clear local minimum from 390 to 750 nm, and its place is only rough.", "These are the figures of the magnetic order that is given, and can change much with that order. The plasma energy and colour can be far off if the moments are false.", "The lowest plasmon is taken as the first energy at which ε₁ rises through zero with an ε₂ under 2, or under 5 if that zero is sharp. The strongest peak of energy loss can lie far higher. Over 8 eV ε₁ often grazes zero, so the plasmon can be many eV wide, and another zero could have counted. Its energy hasn't been tested against measurement.", "The remaining notes are on the crystal's structure and ground state.", "r²SCAN puts the magnetic metals Cr, Fe and Co too low in energy beside many of their compounds, so one that has been made can seem unstable, most of all where that element is among its competing phases.", "r²SCAN can give a metal moments that are too large, or that the real one lacks, and can choose the wrong order."], "values": {"unscreened_plasma_energy_of_free_electrons_eV": 3.82, "least_unscreened_plasma_energy_over_polarisations_eV": 2.97, "polarisation_of_plasmon_and_onset": "across c", "lowest_plasmon_eV": 16.44, "interband_onset_eV": null, "reflectance_percent": {"450 nm": 51, "550 nm": 53, "633 nm": 55, "650 nm": 55}, "permittivity_at_633_nm": {"ε1": 2.0, "ε2": 23}, "dip_in_reflectance": {"wavelength_nm": 430, "reflectance_percent": 51}, "interband_ε2": {"0.5 eV": 56, "0.75 eV": 49, "1 eV": 38, "1.25 eV": 31, "1.5 eV": 25, "2 eV": 23, "3 eV": 19, "5 eV": 7.4}, "colour_CIELAB": {"L*": 78, "a*": 0, "b*": 2, "C*": 2}, "sunlight_absorbed_by_an_opaque_piece_percent": 42, "daylight_through_a_10_nm_film_percent": 20, "width_of_hyperbolic_range_eV": 0.0, "absorption_of_a_small_sphere_in_water_um2_per_um3": {"400 to 700 nm": 12, "700 to 1350 nm": 5.0}, "mean_interband_ε2_from_800_to_2500_nm": 39}, "structure": {"cell": {"a": 4.25, "c": 13.468}, "sites": [["Ti", "4e", 0, 0, 0.249], ["Ti", "8g", 0, 0.5, 0.1086], ["Fe", "2a", 0, 0, 0], ["Co", "2b", 0, 0, 0.5]], "relaxed_in": "r²SCAN", "starting_structure": "a calculated one from the Alexandria database"}, "ground_state": {"method": "r²SCAN", "program": "dft", "energy_above_hull_meV_per_atom": 48, "magnetic_order": "ferrimagnetic"}, "notes_on_the_results": {"notes": ["The free electrons' plasma energy is 3.82 eV (4.2 across c and 3.0 along c). The plasmon is given for light polarised across c, where the crystal conducts best. That polarisation's ε₁ first rises through zero at 1.20 eV, but with an ε₂ of 30 that is too damped to count as a plasmon. The lowest zero that is sharp, or has little loss, is the plasmon at 16.44 eV.", "For light polarised across c, the ε₂ of the transitions between bands is already over 1 at 0.3 eV, the lowest energy that is looked at, so no onset is given. A clear window, in which it stays under 1 just above the plasmon, is looked for only where the plasmon lies under 5 eV.", "At 633 nm, depending on the polarisation, it reflects 56% across c and 53% along c, a contrast of 3 points.", "The absorption of a small sphere of it in water has no strong, clear peak between 0.5 and 5 eV, but rises to 56 μm² per μm³ by 5 eV. The sphere's plasmon needs ε₁ near −3.5 and a small ε₂.", "From 0.63 eV to 0.94 eV, ε₁ is negative for one polarisation and positive for another, and that is the widest of several such stretches. But to count as hyperbolic it has to be larger in size than ε₂ in both, and no such range is 0.05 eV wide. Within that stretch it comes nearest at 0.80 eV, where ε is −16 + 47i across c and 4.7 + 54i along c."]}, "run_times": {"this_property": ["r²SCAN single point with independent-particle optics (8 atoms, 784 k-points, 392-point k-mesh for the optics, 132 bands, k·p interpolation between the k-points, spin-polarised): 74 s on 4 vCPUs (AMD EPYC)."]}}